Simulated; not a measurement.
{"formula": "Cs4OI2", "space_group": "I4/mmm", "property": "relaxed structure and formation energy", "method": {"name": "r²SCAN+rVV10", "program": "dft"}, "notes": ["A learned potential took the relaxation's first steps, and DFT finished it. No distortion of lower symmetry was looked for, except any that an order of spins or orbitals brings, so the crystal may be unstable against one.", "The values with spin–orbit coupling rest on a further run, with no atom moved. All the others leave it out.", "The hull is built from a list of measured and predicted phases of these elements, in the same method. Most of those were relaxed by a learned potential and then loosely by DFT, which in a few left the potential's cell as it was.", "A label such as Cs1 counts that element's sites, in the structure's order.", "The formation energy is relative to bcc Cs, O₂ molecules and solid I₂.", "Our list of phases has no other structure of this formula, so none was compared.", "The gap in r²SCAN+rVV10 is typically 20 to 30% too narrow, by our tests."], "values": {"formation_energy_eV_per_atom": -1.547, "energy_above_hull_meV_per_atom": 42, "cohesive_energy_eV_per_atom": 2.81, "band_gap_eV": 1.22, "gap_is_direct": true, "least_direct_gap_eV": 1.22, "density_g_per_cm3": 4.19, "volume_Å3_per_atom": 45.37, "magnetic_order": "none", "formation_energy_with_spin_orbit_eV_per_atom": -1.541, "band_gap_with_spin_orbit_eV": 1.21, "least_direct_gap_with_spin_orbit_eV": 1.21, "dimensions_of_bonding": 3, "is_polar": false, "nearest_neighbours_Å": {"Cs–O": 2.79, "Cs–I": 3.96}, "neighbours": {"Cs1": "2 O at 2.90 Å (180° apart) and 4 I at 3.96 Å [CsO₂I₄ octahedron, angles 86 to 94°]", "Cs2": "1 O at 2.79 Å, 5 I (1 at 3.96 and 4 at 4.10 Å) and 4 Cs at 4.02 Å [CsOI₅ octahedron, uneven bonds]", "O": "6 Cs (2 at 2.79 and 4 at 2.90 Å)", "I": "9 Cs (5 at 3.96 and 4 at 4.10 Å)"}, "lowest_mixture_of_other_formulas": [{"formula": "Cs3OI", "space_group": "P6_3/mmc", "share_of_atoms": 0.714, "formation_energy_eV_per_atom": -1.504, "structure_is_from": "the Materials Project"}, {"formula": "CsI", "space_group": "Pm-3m", "share_of_atoms": 0.286, "formation_energy_eV_per_atom": -1.802, "structure_is_from": "the Materials Project"}], "energy_above_that_mixture_meV_per_atom": 42}, "structure": {"cell": {"a": 5.8, "c": 18.885}, "sites": [["Cs", "4c", 0, 0.5, 0], ["Cs", "4e", 0, 0, 0.1477], ["O", "2a", 0, 0, 0], ["I", "4e", 0, 0, 0.3572]], "relaxed_in": "r²SCAN+rVV10", "before_relaxation": {"source": "a calculated one from the Open Quantum Materials Database", "space_group": "I4/mmm", "cell": {"a": 5.956, "c": 19.182}, "sites": [["Cs", "4c", 0, 0.5, 0], ["Cs", "4e", 0, 0, 0.1469], ["O", "2a", 0, 0, 0], ["I", "4e", 0, 0, 0.3587]]}}, "notes_on_the_results": {"notes": ["The relaxed crystal is itself among the listed phases, one built by analogy with a form of Rb₄OI₂.", "No moments survive from a start with parallel spins.", "The band gap is direct, at Γ."], "on_the_method": {"known_error": "On compounds with a large volume per atom in our tests, it missed measured formation enthalpies by 0.06 eV per atom and volumes by 1.7% on average. Its competing phases and elements may have used any of our builds. Put on one zero, their energies agreed within 0.13 meV per atom in nine of ten, but about one magnetic run in fifty ended in another state."}}, "run_times": {"relaxation_and_ground_state": ["The learned potential PET-MAD, first guess at the structure, which DFT may not use (7 atoms): 11 s on 4 vCPUs (AMD EPYC).", "r²SCAN+rVV10 single point, 2 runs (7 atoms, 32 k-points): 8 s and 21 s (spin-polarised) on 4 vCPUs (Intel Xeon).", "r²SCAN+rVV10 relaxation (7 atoms, 32 k-points, 6 steps): 23 s on 4 vCPUs (Intel Xeon).", "r²SCAN+rVV10 relaxation (7 atoms, 147 k-points, 2 steps): 10 s on 16 vCPUs (Intel Xeon).", "r²SCAN+rVV10 single point with band energies, 4 runs (7 atoms, 32 k-points): from 6 s (bands at 4 k-points) to 21 s (bands at 39 k-points) on 4 vCPUs (Intel Xeon), summing to 53 s.", "r²SCAN+rVV10+SOC single point with band energies (7 atoms, 32 k-points, bands at 9 k-points): 10 s on 16 vCPUs (Intel Xeon).", "Together these used 13 vCPU-minutes."]}}